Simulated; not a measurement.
{"formula": "Bi2CrO6", "space_group": "Aea2", "property": "dielectric response", "method": {"name": "r²SCAN perturbation theory, at 0 K", "program": "dft", "known_error": "In our tests of r²SCAN on salts of Pb or Bi, without spin–orbit coupling, the static permittivity was typically 17% from the measured one and up to 68% (12 crystals), and no electronic permittivity under 10 was compared with a measurement."}, "notes": ["r²SCAN can greatly overstate the polar distortion of a salt of Pb or Bi, and the frequencies and the static permittivity may then be well off.", "The indices and the reflectance, at normal incidence, hold well below the gap and above the vibrations, and the polarisability is by Clausius and Mossotti's relation. A single permittivity is a mean over directions, and the single index and the reflectance follow from the mean electronic permittivity. The principal indices are listed lowest first, and the birefringence is their spread.", "Tensors have x along a and y in the plane of a and b, and a Born tensor is that of the atom at its site's listed position, with a row for each direction of the field. An element's sites are numbered in the structure's order.", "The listed frequencies are harmonic, at Γ and transverse, with each degenerate set given once. Stability away from Γ wasn't calculated.", "The static permittivity is for a cell that keeps its shape, so it leaves out any part from a piezoelectric strain.", "The remaining notes are on the crystal's structure and ground state.", "The gap in r²SCAN is typically 20 to 30% too narrow, by our tests."], "values": {"static_permittivity": 72.2, "electronic_permittivity": 6.39, "ionic_permittivity": 65.8, "refractive_index": 2.53, "principal_refractive_indices": [2.487, 2.489, 2.602], "birefringence": 0.115, "reflectance_below_the_gap": 0.187, "electronic_polarisability_Å3_per_formula_unit": 19.1, "static_permittivity_tensor": [[99.5, 0, 0], [0, 37.4, 0], [0, 0, 79.7]], "electronic_permittivity_tensor": [[6.19, 0, 0], [0, 6.77, 0], [0, 0, 6.2]], "born_charges_e": [{"site": "Bi", "mean": 5.06, "tensor": [[5.15, -0.02, 0.66], [-0.23, 4.86, 0.01], [-0.25, -0.12, 5.16]]}, {"site": "Cr", "mean": 4.55, "tensor": [[4.14, 0.34, 0], [0.11, 5.48, 0], [0, 0, 4.04]]}, {"site": "O1", "mean": -2.36, "tensor": [[-1.95, -1.42, -0.43], [-1.42, -2.98, -1.6], [-0.27, -1.33, -2.16]]}, {"site": "O2", "mean": -1.86, "tensor": [[-1.93, 1.11, 0.64], [1.2, -1.88, -1.09], [0.72, -1.17, -1.78]]}, {"site": "O3", "mean": -3.11, "tensor": [[-3.34, 0.46, -0.06], [0.38, -2.74, -0.53], [-0.26, -0.33, -3.24]]}], "infrared_active_frequencies_cm-1": [39, 44, 51, 66, 76, 82, 82, 86, 108, 124, 134, 143, 148, 149, 190, 192, 221, 227, 247, 268, 312, 328, 338, 363, 372, 373, 374, 398, 439, 443, 466, 482, 794, 811, 838, 884, 888, 940], "permittivity_that_each_adds": [7.5, 8.62, 0.98, 17.0, 7.69, 2.25, 5.74, 0.93, 6.68, 1.1, 0.4, 0.01, 0.0, 0.11, 0.52, 0.34, 0.02, 1.8, 0.01, 1.53, 0.04, 0.16, 0.1, 0.01, 0.4, 0.0, 0.11, 0.01, 0.86, 0.0, 0.0, 0.0, 0.18, 0.21, 0.16, 0.08, 0.06, 0.18], "other_optical_frequencies_cm-1": [47, 69, 90, 109, 240, 262, 332, 342, 373, 400, 486, 834, 918], "highest_polar_longitudinal_frequency_cm-1": 993}, "structure": {"cell": {"a": 5.766, "b": 15.079, "c": 5.73}, "sites": [["Bi", "8b", 0.0161, 0.1693, 0], ["Cr", "4a", 0, 0, 0.5092], ["O", "8b", 0.1426, 0.0769, 0.6622], ["O", "8b", 0.1708, 0.4399, 0.8475], ["O", "8b", 0.2296, 0.248, 0.2776]], "relaxed_in": "r²SCAN", "starting_structure": "a guess, made by putting other elements into another crystal's structure, and relaxing or resizing it with learned potentials"}, "ground_state": {"method": "r²SCAN", "program": "dft", "energy_above_hull_meV_per_atom": 24, "magnetic_order": "none"}, "notes_on_the_results": {"notes": ["Of the 65.8 that the ions add to the mean permittivity, 17.0 comes from the vibration at 66 cm⁻¹ (kinetic energy 67% O, 21% Bi and 12% Cr), 8.62 from that at 44 cm⁻¹ (53% O and 46% Bi) and 7.69 from that at 76 cm⁻¹ (81% O and 11% Bi). The lowest vibration that adds 0.1 or more is at 39 cm⁻¹ (76% Bi and 23% O), and adds 7.50. The polar vibrations' mean frequency, weighted by what each adds and taken over inverse squares, is 62 cm⁻¹.", "The lowest optical vibration's kinetic energy is 76% Bi and 23% O, and the highest one's 64% O and 36% Cr."]}, "run_times": {"this_property": ["r²SCAN DFPT Γ-point phonons, permittivity and Born charges with their ground state (18 atoms, 75 k-points, further k-points of its own for the field's response): 87 s on 16 vCPUs (Intel Xeon).", "r²SCAN DFPT Γ-point phonons with their ground state (18 atoms, 240 k-points): 3.0 min on 16 vCPUs (Intel Xeon).", "Together these used 72 vCPU-minutes."]}}